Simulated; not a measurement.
{"fragment": "(CH3)3CN", "formula": "C4H9N", "covered_by": "Cl*, 8 in the cell, or 7.1 a nm²", "face": "Mo(110)", "about": "Part of a network of reactions for the thermal atomic layer deposition of Mo on itself. The slab was cut from the crystal at rev-vdW-DF2's lattice (a = 3.149 Å), and is 6.7 Å thick, with its lowest 50% of atoms held. In rev-vdW-DF2's tests of this slab with Cl, CO and an adatom, a finer k-mesh than the energies' moved an energy of adsorption by up to 0.03 eV (1.5%), a wider cell (where the site was the same) by 0.02 eV (0.8%), and more held layers by 0.02 eV (0.9%), where the percentages are of those energies' mean size. ", "method": "Plane-wave PAW DFT in our DFT code. rev-vdW-DF2 made the structures and vibrations, from starts that learned potentials proposed, and r²SCAN+rVV10, optB88-vdW and RPBE are single points on those structures. optB88-vdW is close kin to rev-vdW-DF2, so their agreement shows little. RPBE has no dispersion, so it binds large fragments too weakly, to the slab and to each other. A star marks what is adsorbed. Energies are electronic, with no zero-point energy unless they say so. PET-MAD ran with D3 dispersion. The slab is Mo64, with its lowest 32 atoms held, in a cell of 1.12 nm² by 25 Å, with a dipole correction. Its k-mesh is 2×2 shifted for structures and 3×3 for energies, which are extrapolated from a Gaussian smearing of 0.2 eV. Each energy had a search for lower electronic states. rev-vdW-DF2's also tested for a magnet, and the other methods have spin only where it found one. In a bond or a structure the slab's atoms are marked (s) and the layer's (l), and z is from the slab's highest atom under the layer alone. Atoms count as bonded within 1.22 times the sum of their covalent radii plus 0.1 Å, and hollows of different stacking aren't told apart. Wavenumbers are with the slab held still, so by the reduced mass the stretch of a bond to one of its atoms is too low, by up to about half where that atom is much the lighter. The layer is held still too, so the stretch of a heavy atom's bond to one of its light atoms can be several times too low. The layer's copies are spectators, and whatever the equation names is added to them. Every structure has that same count, which stay whole on the slab but are arranged anew, and its energy is taken against the layer alone, as its own search arranged it, which needn't be the lowest way. What is added can squeeze the spectators into the rest of a small cell, which can cost more than on a wide face at this coverage. Only a metal atom that is added, bare or in a complex, may bond to spectators, and not if one of its ligands is their like. Any other bond to one counts as another species, and so as another step. Whether such a layer would form, or last at a process's temperature, isn't tested here.", "the_layer_alone_in_rev-vdW-DF2": {"copies_by_their_bonds": {"Cl to 3 Mo": 8}}, "known_errors": ["Against 9 binding energies of H, O and small molecules on Ru, Rh and Ir, derived from measurements, the mean absolute error was 0.33 eV (29% of the mean size) in rev-vdW-DF2, 0.49 (43%) in r²SCAN+rVV10, 0.33 (29%) in optB88-vdW and 0.29 (25%) in RPBE. In rev-vdW-DF2, all of them were too strong. RPBE's error is mostly that of NH₃ and two alkanes, which it binds too weakly or not at all. In rev-vdW-DF2, 7 differences between them of over 0.2 eV (0.61 on average) were 25% off, and 100% had the right sign. So rev-vdW-DF2 missed our pass mark (0.2 eV and 25%, with differences under 50% off and 85% right in sign). Trends between faces are barely tested. No measured case had a halogen, a precursor or a large ligand, or was on Mo or a compound.", "That check is of clean faces. Among spectators only two values were checked, water's binding among O on Ru and CO's barrier to burning among O on Rh (with 0.44 of a layer, against the measured 0.5), and the mean absolute error was 0.18 eV (20% of the mean size) in rev-vdW-DF2, 0.33 (37%) in r²SCAN+rVV10, 0.18 (21%) in optB88-vdW and 0.27 (30%) in RPBE. These are too few for a pass.", "A lower arrangement may exist. A fragment that is no step's reactant has seldom had such a start.", "Of 161 random states and tops on covered faces, a search twice as long from another seed found one lower by over 0.1 eV for 29 (18%), by 1.12 eV at most, and only a higher one for 25. It found one for 1 of the 2 that had none.", "In 14 random cases with no spin in the narrower cells, VASP's r²SCAN+rVV10 gave the saddles' heights over their two ends within 0.008 eV of this program's on average (1.0% of their mean size), and 0.04 eV at worst."], "search": "The learned potential PET-MAD relaxed 72 starts, and then 32 changes to the lowest. Some were set aside, as it bonded to a spectator (12 starts); it broke up (4 starts). Another learned potential relaxed the lowest again. DFT relaxed 2 of the proposed structures.", "reaction": "4 CH4(g) + NH3(g) → (CH3)3CN* + 5 H2(g)", "its_energy_eV": {"covered": {"rev-vdW-DF2": 1.92, "r²SCAN+rVV10": 2.09, "optB88-vdW": 1.88, "RPBE": 4.43, "range": "2.55 eV, 99% of their mean size (0.21 eV without RPBE)", "signs": "agree"}, "clean": {"rev-vdW-DF2": 0.67, "r²SCAN+rVV10": 0.88, "optB88-vdW": 0.58, "RPBE": 2.51}}, "rise_from_the_clean_face_eV": {"rev-vdW-DF2": 1.25, "r²SCAN+rVV10": 1.21, "optB88-vdW": 1.3, "RPBE": 1.91, "range": "0.70 eV, 49% of their mean size (0.09 eV without RPBE)", "signs": "agree"}, "in_rev-vdW-DF2": {"bonded": "N to 3 Mo", "bonded_on_the_clean_face": "N to 3 Mo", "bonds_to_the_slab_Å": {"N14–Mo(s)": [2.1, 2.11, 2.14]}, "own_bonds_Å": {"C1–C5": 1.54, "C5–C6": 1.53, "C5–C10": 1.53, "C5–N14": 1.51}, "bader_charge_e": -0.83, "bader_charges_e": {"C1": 0.01, "C5": 0.32, "C6": 0.02, "C10": 0.02, "N14": -1.18}, "work_function_eV": {"the_layer_alone": 4.63, "with_it": 4.3}, "wavenumbers_cm-1": "115 140 148 187 206 213 226 263 291 380 407 489 501 517 768 863 895 902 931 1006 1008 1139 1194 1204 1340 1344 1374 1415 1421 1428 1439 1445 1457 2942 2955 2961 3000 3021 3029 3054 3057 3070", "to_the_nearest_spectators_Å": ["H4–Cl(l) 2.49", "H13–Cl(l) 2.51", "H11–Cl(l) 2.67"], "structure_Å": "C1 0.00 0.00 3.22; H2 -0.79 0.59 2.73; H3 -0.12 0.10 4.31; H4 0.97 0.43 2.94; C5 -0.12 -1.48 2.82; C6 0.97 -2.31 3.51; H7 0.87 -3.38 3.28; H8 1.98 -1.99 3.20; H9 0.90 -2.18 4.60; C10 -1.49 -1.95 3.34; H11 -2.29 -1.31 2.95; H12 -1.50 -1.86 4.44; H13 -1.70 -2.99 3.09; N14 -0.04 -1.63 1.32; Mo(s) -0.37 -3.30 0.02; Mo(s) -1.29 -0.78 -0.13; Mo(s) 1.41 -0.83 0.02; Cl(l) 3.12 -0.16 1.84; Cl(l) -0.74 -4.96 1.86; Cl(l) -4.26 -2.73 1.82"}, "run_times": ["a search for a fragment's layers with the learned potential PET-MAD (80 atoms): 1,005 s on 16 vCPUs (AMD EPYC).", "anneals by molecular dynamics, and relaxations with a learned potential, and not DFT (72 atoms): 96 s on one shared H100.", "relaxations with a learned potential, and not DFT, 2 runs (72 to 86 atoms): 2 to 3 s each on one shared H100.", "rev-vdW-DF2 relaxation of a slab in our DFT code, 6 runs (72 to 86 atoms): 44 to 128 s each on 16 vCPUs (AMD EPYC).", "rev-vdW-DF2 single point on a slab in our DFT code, with a search for lower electronic states, 4 runs (72 to 86 atoms): 41 to 424 s each on 16 vCPUs (AMD EPYC, Intel Xeon).", "a search for a fragment's poses with the learned potential PET-MAD (78 atoms): 202 s on 16 vCPUs (AMD EPYC).", "a search for a fragment's poses among spectators with the learned potential PET-MAD (86 atoms): 303 s on 16 vCPUs (AMD EPYC).", "r²SCAN+rVV10 single point on a slab in our DFT code, with a search for lower electronic states, 2 runs (72 to 86 atoms): 412 to 422 s each on 16 vCPUs (Intel Xeon).", "optB88-vdW single point on a slab in our DFT code, with a search for lower electronic states, 2 runs (72 to 86 atoms): 123 to 161 s each on 16 vCPUs (Intel Xeon).", "RPBE single point on a slab in our DFT code, with a search for lower electronic states, 2 runs (72 to 86 atoms): 35 to 54 s each on 16 vCPUs (AMD EPYC).", "rev-vdW-DF2 force constants of an adsorbate by finite differences in our DFT code, 3 runs (86 atoms): 485 to 748 s each on 16 vCPUs (AMD EPYC)."]}